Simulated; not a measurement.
{"property": "core-level binding energies and their shifts (XPS)", "surface": "Si(100)-(2×1), with one OH and one H on each dimer, and every OH on the same side of the row", "species": "PCl3 (phosphorus trichloride), after a reaction on the surface. It is split into Cl2P (bonded to the surface's Si) and Cl (bonded to the surface's Si). Within the adsorbate 1 P–Cl bond opened. Within the slab 1 Si–Si bond opened.", "structure_from": "r²SCAN+rVV10 in our DFT code relaxed it, after a search with a learned potential. That search was for the whole adsorbate and met this product on the way, so other products may lie lower, and the barrier to it wasn't calculated. In that functional it lies at -1.16 eV from the clean slab and the free adsorbate.", "series": ["Core levels of the products of the adsorption of the compounds MCl3 on Si(100)-(2×1), with one OH and one H on each dimer, and every OH on the same side of the row, changing the central atom M", "Core levels of the products of the adsorption of PCl3 on Si(100), changing how the surface is ended"], "slab": "The slab was cut from the bulk crystal, with 7 atomic layers and an H-capped back. The lowest 2 layers and their H are held. The best arrangements from annealing with the learned potential PET-MAD-S were at most 0.01 eV lower in DFT. Here its cell has 56 Si, 24 H, 4 O, P and 3 Cl in all, on 1.18 nm², which makes 0.85 of the added species per nm². The clean face is metastable, as a rearranged form of a slab of 84 atoms lies about 0.8 eV lower in r²SCAN+rVV10.", "definition": "A binding energy is the energy that takes one electron out of that atom's core shell, with the other electrons relaxed and the nuclei held, as in the main line of an X-ray photoelectron spectrum (XPS). It counts from the clean face's vacuum level, with the substrate's own lines held where they are on the clean face, as spectra are aligned in practice. A measured spectrum counts from the sample's Fermi level, and so lies several eV lower, so it's the distances between the lines here, the substrate's included, that compare with one. A shift is this line less the other, so that a positive one is a higher binding energy. Its initial-state part is the change in the depth of the shell's Kohn–Sham level without a hole, and its final-state part is the rest, which is negative where the hole is better screened. Satellites, multiplets and vibrations are left out.", "method": "Plane-wave PAW DFT in VASP 6.6.1, in r²SCAN, HSE06 and PBEsol, all on that one structure, with a cutoff of 450 eV, real-space projectors, Gaussian smearing of 0.05 eV, a shifted 2×2 mesh, and the Coulomb kernel cut off across the vacuum. The PAW files are Si_GW, H, O, P_GW and Cl_GW. Each energy is the difference of two self-consistent total energies, with and without the hole (ΔSCF). The hole is spherical and has no spin, and the rest of the core is frozen. The runs have no spin. The electron leaves the slab. Our own classical correction turns the thin slab, with a hole in every cell, into a thick solid with one hole. It treats the hole as a charge in a layered dielectric (after Komsa and Pasquarello, Phys. Rev. Lett. 110, 095505, 2013), whose permittivity is the slab's own answer to a field in r²SCAN. With a hole the bands' fillings are held, with few or no empty bands, so VASP's warnings of too few bands and of their order are expected. The energy is minimised until a step gains under 3 meV, or for at most 16 steps (twice, if those still gain over 30), in PBEsol from the ground state's orbitals, and then in each other functional from the last one's. That aims at the state which grows out of the ground state, though where the hole pulls an empty level down, electrons can drift into it. HSE06 took one point of that mesh, plus r²SCAN's change from there to the whole mesh. Charges are Bader's, from critic2, and count the hole's own. They're only a rough guide to a shift, since a hole makes its atom's basin swell, and the border between two atoms of one element moves easily. So a species' gain of Bader electrons overstates what the hole draws from the slab, most of all where its atom is bonded to the surface. A bond here is a distance within about 0.4 Å of the sum of two covalent radii.", "scale": "The calculation gives only differences, so each functional is made to match one measured line of each element, which no shift depends on: P 2p3/2 at 137.04 eV in PH3 gas (our estimate from the 136.87 eV of Perry et al., 1974, on a later calibration); Cl 2p3/2 at 207.39 eV in HCl gas (as given by Beach, 1985); Si 2p3/2 at 107.1 eV in SiH4 gas (our estimate from the 107.3 eV that Ozaki et al., 2016 give for Si 2p, which we take for the doublet's centre).", "known_errors": "Our lab check was on bare and ended faces of Si, Ge, diamond and SiC, small organic molecules on Si and Ge, and bare III–V faces. r²SCAN missed 31 measured shifts between two lines of one element in one sample by 0.12 eV on average, or 25% of their mean size (HSE06 by 0.12 eV and PBEsol by 0.14 eV), and by 0.6 at most, and had the right sign in 24 of the 25 of 0.2 eV or more. It missed 6 distances between lines of unlike elements by 0.17 eV on average, or 0.06% (HSE06 by 0.16 eV and PBEsol by 0.24 eV), and by 0.3 at most. In a change of those from one species or surface to another it missed by 0.23 eV, or 25% of the changes' mean size. That met our own marks. It had no case like this one, with such a species on this sort of substrate, so these values' errors may be larger. On the molecules by which we chose the PAW files, r²SCAN's shifts differed on average from those of all-electron PySCF, whose whole core relaxes, by 0.25 eV for P (7%; 6 molecules; 0.10 eV in the final-state part alone), 0.09 eV for Cl (3%; 7 molecules; 0.03 eV in the final-state part alone) and 0.18 eV for Si (7%; 6 molecules; 0.11 eV in the final-state part alone). In tests on a few insulators and semiconductors, a line moved by 0.03 eV on average and 0.16 at most with the holes twice as far apart, at the same coverage (21 holes, in PBEsol); by 0.03 eV on average and 0.10 at most with a thicker slab (9 holes, in PBEsol); by 0.01 eV on average and 0.08 at most with a finer k-mesh (15 holes, in PBEsol); by 0.03 eV on average and 0.13 at most with a cutoff of 600 eV and exact projectors (9 holes, in r²SCAN). No shift of a surface species from a free molecule was checked against measurements, and such a one also has the error of the face's vacuum level. The lines are for this coverage, and include the field of the species in the other cells. In three PBEsol tests outside metals, a quarter of the coverage moved a line by 0.14 to 0.37 eV, or 14 to 27% of the species' change to the vacuum level. A line also depends on its structure: bonds 0.02 Å shorter moved one molecule's Hf 4f by 0.22 eV.", "substrate": {"about": "Its own lines are of a hole on one atom near the clean slab's middle, which is only 6 Å under its outermost atoms, moved by their initial-state shifts to the mean of that element's atoms there.", "binding_energy_eV": {"Si 2p3/2": {"r²SCAN": 103.57, "HSE06": 103.68, "PBEsol": 103.71}}, "standard_deviation_of_those_atoms'_levels_in_r²SCAN_eV": {"Si": 0.15}, "electronic_permittivity_in_the_slab's_middle_in_r²SCAN": 11.3, "change_of_the_vacuum_level_from_the_clean_face's_in_r²SCAN_eV": 0.44}, "lines": [{"line": "P 2p3/2", "atom": "P1", "which_is": "P in Cl2P, bonded to 2 Cl, and to Si of the surface", "atoms_like_it_with_itself": 1, "bond_lengths_ang": {"Cl": [2.08, 2.1], "surface Si": [2.32]}, "height_over_the_clean_face's_outermost_heavy_atom_ang": 0.8, "doubt": "Its energy was slow to settle, probably as electrons drifted into a level that the hole pulls down. So every functional's value may include some or all of that transfer, and a measured line may be split, or lie higher. ", "binding_energy_eV": {"r²SCAN": 136.02, "HSE06": 136.17, "PBEsol": 135.96}, "shifts": [{"from": "free PCl3's P bonded to 3 Cl", "eV": {"r²SCAN": -3.83, "HSE06": -3.82, "PBEsol": -3.77}, "initial-state_part_in_r²SCAN_eV": -1.57, "final-state_part_in_r²SCAN_eV": -2.26}], "in_r²SCAN": {"bader_charge_without_and_with_the_hole_e": [0.57, 0.26], "species'_gain_of_bader_electrons_with_the_hole": 0.47, "correction_for_the_hole's_images_already_included_eV": 2.69}}, {"line": "Cl 2p3/2", "atom": "Cl2", "which_is": "Cl, bonded to Si of the surface", "atoms_like_it_with_itself": 1, "bond_lengths_ang": {"surface Si": [2.1]}, "height_over_the_clean_face's_outermost_heavy_atom_ang": 0.1, "binding_energy_eV": {"r²SCAN": 203.9, "HSE06": 203.89, "PBEsol": 203.83}, "shifts": [{"from": "free PCl3's Cl bonded to P", "eV": {"r²SCAN": -2.5, "HSE06": -2.51, "PBEsol": -2.55}, "initial-state_part_in_r²SCAN_eV": -0.71, "final-state_part_in_r²SCAN_eV": -1.79}], "in_r²SCAN": {"bader_charge_without_and_with_the_hole_e": [-0.77, -0.05], "species'_gain_of_bader_electrons_with_the_hole": 0.23, "correction_for_the_hole's_images_already_included_eV": 2.6}}, {"line": "Cl 2p3/2", "atom": "Cl3", "which_is": "Cl in Cl2P, bonded to P", "atoms_like_it_with_itself": 2, "bond_lengths_ang": {"P": [2.08]}, "height_over_the_clean_face's_outermost_heavy_atom_ang": 1.3, "binding_energy_eV": {"r²SCAN": 204.08, "HSE06": 204.08, "PBEsol": 204.04}, "shifts": [{"from": "free PCl3's Cl bonded to P", "eV": {"r²SCAN": -2.31, "HSE06": -2.32, "PBEsol": -2.34}, "initial-state_part_in_r²SCAN_eV": -0.53, "final-state_part_in_r²SCAN_eV": -1.78}], "in_r²SCAN": {"bader_charge_without_and_with_the_hole_e": [-0.54, 0.08], "species'_gain_of_bader_electrons_with_the_hole": 0.32, "range_of_the_like_atoms'_initial-state_shifts_from_this_one_eV": [0.0, 0.07], "correction_for_the_hole's_images_already_included_eV": 2.83}}, {"line": "Si 2p3/2", "atom": "Si4", "which_is": "surface Si bonded to H and 2 Si, and to P of the species", "atoms_like_it_with_itself": 1, "bond_lengths_ang": {"H": [1.5], "Si": [2.35, 2.36], "species P": [2.32]}, "height_over_the_clean_face's_outermost_heavy_atom_ang": -1.5, "binding_energy_eV": {"r²SCAN": 104.06, "HSE06": 104.18, "PBEsol": 104.11}, "shifts": [{"from": "the substrate's own line", "eV": {"r²SCAN": 0.49, "HSE06": 0.5, "PBEsol": 0.4}, "initial-state_part_in_r²SCAN_eV": 0.24, "final-state_part_in_r²SCAN_eV": 0.25}], "in_r²SCAN": {"bader_charge_without_and_with_the_hole_e": [0.93, -0.37], "correction_for_the_hole's_images_already_included_eV": 2.5}}, {"line": "Si 2p3/2", "atom": "Si5", "which_is": "surface Si bonded to O and 2 Si, and to Cl of the species", "atoms_like_it_with_itself": 1, "bond_lengths_ang": {"O": [1.65], "Si": [2.33, 2.35], "species Cl": [2.1]}, "height_over_the_clean_face's_outermost_heavy_atom_ang": -1.5, "binding_energy_eV": {"r²SCAN": 105.43, "HSE06": 105.54, "PBEsol": 105.36}, "shifts": [{"from": "the substrate's own line", "eV": {"r²SCAN": 1.86, "HSE06": 1.85, "PBEsol": 1.65}, "initial-state_part_in_r²SCAN_eV": 1.25, "final-state_part_in_r²SCAN_eV": 0.61}], "in_r²SCAN": {"bader_charge_without_and_with_the_hole_e": [1.26, 0.56], "correction_for_the_hole's_images_already_included_eV": 2.44}}], "agreement_of_the_functionals": {"shifts_whose_sign_they_agree_on": 5, "shifts_whose_sign_they_disagree_on": 0, "their_mean_span": "0.09 eV, or 4% of the shifts' mean size"}, "clean_face's_top_atoms'_binding_energies_in_r²SCAN_eV": ["Si bonded to O and 3 Si, 1.5 Å deep: 104.55", "Si bonded to H and 3 Si, 1.5 Å deep: 103.77", "Si bonded to 4 Si, 2.8 Å deep: 103.48"], "structure": {"about": "In Å, with z along the outward normal. The atoms with lines are numbered, and the rest of the species and the slab's nearest atoms follow.", "cell_ang": [[10.872, 0.0, 0.0], [0.0, 10.872, 0.0], [0.0, 0.0, 22.0]], "atoms": ["P1 0.00 0.00 0.00", "Cl2 -2.40 1.77 -0.70", "Cl3 -0.54 -1.95 0.48", "Si4 -0.05 -0.29 -2.30", "Si5 -3.24 2.80 -2.32", "Cl 2.09 -0.08 0.11", "H 0.98 -1.37 -2.37", "O -4.35 3.79 -1.62", "H 2.29 -2.24 -0.40", "H -4.04 4.44 -0.99", "Si -4.47 1.29 -3.60", "Si 0.98 1.43 -3.53", "Si -1.67 4.06 -3.53", "Si -1.80 -1.34 -3.51", "H 0.25 -4.70 -0.42", "H 5.75 0.41 -0.25", "O 5.10 -0.07 -0.76", "H -3.29 -2.61 -0.91", "H 2.23 2.92 -0.91", "O 2.39 -3.13 -0.76", "Si 2.38 0.02 -4.82", "Si -0.41 -2.74 -4.84"]}, "run_times": ["the ground state of a slab in VASP, in PBEsol and then r²SCAN, with its answer to a field (88 atoms): 501 s on 16 vCPUs (AMD EPYC).", "the ground state of a slab in VASP, in PBEsol and then r²SCAN and then HSE06 (88 atoms): 591 s on 16 vCPUs (AMD EPYC).", "a core hole of a slab in VASP, in PBEsol and then r²SCAN, 5 runs (88 atoms): 210 to 348 s each on 16 vCPUs (AMD EPYC, Intel Xeon).", "a core hole of a slab in VASP, in PBEsol and then r²SCAN and then HSE06, 5 runs (88 atoms): 364 to 692 s each on 16 vCPUs (AMD EPYC, Intel Xeon)."]}